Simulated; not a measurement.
{"formula": "Ti2Ni2Zn3", "space_group": "R-3m", "property": "optical response and colour of a metal", "method": {"name": "r²SCAN", "program": "dft", "known_error": "In our tests on 21 metals, its reflectance near 633 nm missed the measured one by 4 percentage points in the median, but by 19 to 28 in copper, TiN and AuAl₂, and in an earlier test by 38 in VN."}, "notes": ["The spectrum is that of independent particles, without local fields or spin–orbit coupling. The free electrons' damping isn't calculated, but taken as 0.1 eV. The transitions between bands are smeared by 0.1 eV, and their lifetimes, which would smooth peaks and dips, are left out.", "A reflectance is a flat surface's at normal incidence, and the colour is that of its mirror reflection in daylight. They and ε are means over polarisations. The film is free-standing and has that mean ε, and the sunlight is AM1.5G. The sphere is far smaller than the wavelength, and a value for a range is a mean over photon energy.", "The lowest plasmon is taken as the first energy at which ε₁ rises through zero with an ε₂ under 2, or under 5 if that zero is sharp. The strongest peak of energy loss can lie far higher. Over 8 eV ε₁ often grazes zero, so the plasmon can be many eV wide, and another zero could have counted. Its energy hasn't been tested against measurement."], "structure": {"cell": {"a": 4.227, "c": 18.669}, "sites": [["Ti", "6c", 0, 0, 0.3951], ["Ni", "6c", 0, 0, 0.2632], ["Zn", "3a", 0, 0, 0], ["Zn", "6c", 0, 0, 0.1357]], "relaxed_in": "r²SCAN", "starting_structure": "a calculated one from the Alexandria database"}, "values": {"unscreened_plasma_energy_of_free_electrons_eV": 2.3, "least_unscreened_plasma_energy_over_polarisations_eV": 2.17, "polarisation_of_plasmon_and_onset": "along c", "lowest_plasmon_eV": 14.18, "interband_onset_eV": null, "reflectance_percent": {"450 nm": 46, "550 nm": 51, "633 nm": 60, "650 nm": 60}, "permittivity_at_633_nm": {"ε1": -4.7, "ε2": 24}, "interband_ε2": {"0.5 eV": 51, "0.75 eV": 33, "1 eV": 35, "1.25 eV": 36, "1.5 eV": 31, "2 eV": 22, "3 eV": 14, "5 eV": 9.9}, "plasmonic_quality_−ε1/ε2_at_633_nm": 0.2, "colour_CIELAB": {"L*": 77, "a*": 6, "b*": 7, "C*": 9}, "sunlight_absorbed_by_an_opaque_piece_percent": 44, "daylight_through_a_10_nm_film_percent": 28, "width_of_hyperbolic_range_eV": 0.0, "absorption_of_a_small_sphere_in_water_um2_per_um3": {"400 to 700 nm": 15, "700 to 1350 nm": 4.1}, "mean_interband_ε2_from_800_to_2500_nm": 35}, "ground_state": {"method": "r²SCAN", "program": "dft", "energy_above_hull_meV_per_atom": 54, "magnetic_order": "none"}, "notes_on_the_results": {"notes": ["The free electrons' plasma energy is 2.30 eV (2.2 across c and 2.5 along c). The plasmon is given for light polarised along c, where the crystal conducts best. That polarisation's ε₁ first rises through zero at 0.82 eV, but with an ε₂ of 28 that is too damped to count as a plasmon. The lowest zero that is sharp, or has little loss, is the plasmon at 14.18 eV.", "Up to 8 eV, the mean ε₂ of the transitions between bands has a local peak of 19 at 3.9 eV. For light polarised along c, the ε₂ of the transitions between bands is already over 1 at 0.3 eV, the lowest energy that is looked at, so no onset is given. A clear window, in which it stays under 1 just above the plasmon, is looked for only where the plasmon lies under 5 eV.", "At 633 nm, by axis, ε is −0.94 + 21i across c and −12 + 29i along c. Depending on the polarisation, it reflects 55% across c and 68% along c, a contrast of 13 points.", "Between 0.5 and 5 eV, a small sphere of it in water absorbs with its most prominent peak at 3.52 eV, where its cross-section for each volume is 23 μm² per μm³ and ε is 1.7 + 13i for the polarisation that absorbs most. By 5 eV that cross-section has risen further, to 53. The sphere's plasmon needs ε₁ near −3.5 and a small ε₂.", "From 2.21 eV to 2.63 eV, ε₁ is negative for one polarisation and positive for another, and that is the widest of several such stretches. But to count as hyperbolic it has to be larger in size than ε₂ in both, and no such range is 0.05 eV wide. Within that stretch it comes nearest at 2.40 eV, where ε is 3.4 + 14i across c and −2.9 + 12i along c."]}, "run_times": {"this_property": ["r²SCAN single point with independent-particle optics (7 atoms, 700 k-points, 175-point k-mesh for the optics, 100 bands, k·p interpolation between the k-points): 63 s on 4 vCPUs (AMD EPYC)."]}}